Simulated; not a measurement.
{"material": "amorphous Ta₀.₆Ti₀.₄O₁.₆₇N₀.₄₂ on GaN", "family": "amorphous insulators on GaN and silicon carbide", "design": {"channel": "GaN", "host": "Ta", "guest": "Ti", "share": 0.4, "nitrogen": 0.2}, "what": "one periodic stack of amorphous Ta₀.₆Ti₀.₄O₁.₆₇N₀.₄₂ and GaN(0001), with two interfaces", "formula": "Ga120Ta21Ti14H18N137O64", "method": "Quenched from the melt with the learned potential PET-MAD, and partly relaxed in r²SCAN with the channel's inner planes held. The barriers use this stack's line-up, HSE06 edges for the channel, and dielectric-dependent PBE0 edges for the vibrating glass. The channel is two mirrored halves, whose backs are capped with hydrogen and face each other across a gap.", "check_against_measurements": {"summary": "Barriers for holes were compared with 18 photoemission values from three groups, mostly of simple oxides on GaN. A change of insulator within one group's values was 0.63 eV off, against 1.03 eV for predicting no change, but among the metal oxides alone it was hardly better than predicting no change. Barriers for electrons failed the same check (1.6 eV off, no better than no change), and oxynitrides, the interface's own dipole and the other properties are unchecked.", "properties": {"barrier for holes": {"bar": "missed, with an error in a change of 0.63 eV, where 0.5 was allowed and predicting no change gives 1.03", "least_change_taken_as_resolved": "0.65 eV"}}, "failed": {"barrier for electrons": "an error in a change of 1.63 eV, against a bar of 0.50 and 1.60 for predicting no change"}}, "known_limit": "Against 12 measured cases on GaN and SiC, ten of this method's conduction edges were within about 0.8 eV, as often high as low. MgO's was about 3 eV too low, and that of an oxide of Al and Ti 1.5 eV too high. So a change in the barrier for electrons between insulators was no better than predicting none.", "caveats": ["By our own rule, a cell is partly crystallised if its cations' strongest Bragg peak is over half a perfect crystal's. Glassy ones have 0.15 to 0.4 of it, and some lie between.", "The hybrid's gaps of these glasses can miss those of real films by about 2 eV either way. Silica's is 9.9 eV against a measured 8.9 (Afanas'ev and Stesmans, 2000), and MgO's barriers on GaN are 2.3 eV for holes and 0.1 for electrons, against a measured 1.2 and 2.8 (Supardan and colleagues, 2019)."], "against_photoemission": "This very pair wasn't compared. In the check's Ta₂O₅ on GaN, the insulator's conduction edge over the channel's valence edge is 0.78 eV above one group's measured value, and the barrier for holes is 0.44 eV above one group's measured value. Nitrogen moves the valence edge, and this design may miss by another amount.", "quench_ps": 13.8, "partly_crystallised": false, "strongest_bragg_peak_of_the_cations": 0.37, "barriers_ev": {"electrons": 0.201, "holes": 0.743}, "r2scan_gap_at_one_k_point_ev": 2.029, "largest_force_left_ev_angstrom": 0.093, "structure_from_learned_potential": {"lattice_angstrom": [[9.567, 5.524, 0.0], [-9.567, 5.524, 0.0], [0.0, 0.0, 45.846]], "sites_fractional": [["Ga", 0.9998, 0.5019, 0.6127], ["Ga", 0.1682, 0.8362, 0.6119], ["Ga", 0.9987, 0.0011, 0.6123], ["Ga", 0.1653, 0.3325, 0.6116], ["Ga", 0.3333, 0.6685, 0.6123], ["Ga", 0.3314, 0.1678, 0.6098], ["Ga", 0.4979, 0.4984, 0.6119], ["Ga", 0.6666, 0.8323, 0.6098], ["Ga", 0.4968, 0.0008, 0.6108], ["Ga", 0.6662, 0.3316, 0.6155], ["Ga", 0.8353, 0.6688, 0.6123], ["Ga", 0.8324, 0.17, 0.6125], ["N", 0.1665, 0.6662, 0.5981], ["N", 0.3311, 0.0009, 0.5966], ["N", 0.163, 0.1649, 0.597], ["N", 0.3322, 0.5013, 0.5981], ["N", 0.5003, 0.8347, 0.5978], ["N", 0.5041, 0.3361, 0.598], ["N", 0.6666, 0.6637, 0.5977], ["N", 0.8319, 0.0024, 0.5982], ["N", 0.6657, 0.1672, 0.5983], ["N", 0.8308, 0.4993, 0.5993], ["N", 0.0004, 0.8356, 0.598], ["N", 0.9998, 0.3363, 0.5981], ["Ga", 0.1666, 0.6662, 0.5556], ["Ga", 0.3329, 0.0, 0.5548], ["Ga", 0.1661, 0.1663, 0.555], ["Ga", 0.3332, 0.5002, 0.5556], ["Ga", 0.4997, 0.8336, 0.5552], ["Ga", 0.502, 0.3344, 0.5556], ["Ga", 0.6669, 0.6657, 0.5552], ["Ga", 0.8338, 0.0011, 0.5555], ["Ga", 0.667, 0.1675, 0.5558], ["Ga", 0.8326, 0.4996, 0.5562], ["Ga", 0.0006, 0.8341, 0.5556], ["Ga", 0.0002, 0.3342, 0.5556], ["N", 0.0, 0.5, 0.5414], ["N", 0.1667, 0.8333, 0.5414], ["N", 0.0, 0.0, 0.5414], ["N", 0.1667, 0.3333, 0.5414], ["N", 0.3333, 0.6667, 0.5414], ["N", 0.3333, 0.1667, 0.5414], ["N", 0.5, 0.5, 0.5414], ["N", 0.6667, 0.8333, 0.5414], ["N", 0.5, 0.0, 0.5414], ["N", 0.6667, 0.3333, 0.5414], ["N", 0.8333, 0.6667, 0.5414], ["N", 0.8333, 0.1667, 0.5414], ["Ga", 0.0, 0.5, 0.4987], ["Ga", 0.1667, 0.8333, 0.4987], ["Ga", 0.0, 0.0, 0.4987], ["Ga", 0.1667, 0.3333, 0.4987], ["Ga", 0.3333, 0.6667, 0.4987], ["Ga", 0.3333, 0.1667, 0.4987], ["Ga", 0.5, 0.5, 0.4987], ["Ga", 0.6667, 0.8333, 0.4987], ["Ga", 0.5, 0.0, 0.4987], ["Ga", 0.6667, 0.3333, 0.4987], ["Ga", 0.8333, 0.6667, 0.4987], ["Ga", 0.8333, 0.1667, 0.4987], ["N", 0.1667, 0.6667, 0.4847], ["N", 0.3333, 1.0, 0.4847], ["N", 0.1667, 0.1667, 0.4847], ["N", 0.3333, 0.5, 0.4847], ["N", 0.5, 0.8333, 0.4847], ["N", 0.5, 0.3333, 0.4847], ["N", 0.6667, 0.6667, 0.4847], ["N", 0.8333, 1.0, 0.4847], ["N", 0.6667, 0.1667, 0.4847], ["N", 0.8333, 0.5, 0.4847], ["N", 0.0, 0.8333, 0.4847], ["N", 1.0, 0.3333, 0.4847], ["Ga", 0.1667, 0.6667, 0.442], ["Ga", 0.3333, 1.0, 0.442], ["Ga", 0.1667, 0.1667, 0.442], ["Ga", 0.3333, 0.5, 0.442], ["Ga", 0.5, 0.8333, 0.442], ["Ga", 0.5, 0.3333, 0.442], ["Ga", 0.6667, 0.6667, 0.442], ["Ga", 0.8333, 1.0, 0.442], ["Ga", 0.6667, 0.1667, 0.442], ["Ga", 0.8333, 0.5, 0.442], ["Ga", 0.0, 0.8333, 0.442], ["Ga", 1.0, 0.3333, 0.442], ["N", 0.0, 0.5, 0.4281], ["N", 0.1667, 0.8333, 0.4281], ["N", 0.0, 0.0, 0.4281], ["N", 0.1667, 0.3333, 0.4281], ["N", 0.3333, 0.6667, 0.4281], ["N", 0.3333, 0.1667, 0.4281], ["N", 0.5, 0.5, 0.4281], ["N", 0.6667, 0.8333, 0.4281], ["N", 0.5, 0.0, 0.4281], ["N", 0.6667, 0.3333, 0.4281], ["N", 0.8333, 0.6667, 0.4281], ["N", 0.8333, 0.1667, 0.4281], ["Ga", 0.0, 0.5, 0.3854], ["Ga", 0.1667, 0.8333, 0.3854], ["Ga", 0.0, 0.0, 0.3854], ["Ga", 0.1667, 0.3333, 0.3854], ["Ga", 0.3333, 0.6667, 0.3854], ["Ga", 0.3333, 0.1667, 0.3854], ["Ga", 0.5, 0.5, 0.3854], ["Ga", 0.6667, 0.8333, 0.3854], ["Ga", 0.5, 0.0, 0.3854], ["Ga", 0.6667, 0.3333, 0.3854], ["Ga", 0.8333, 0.6667, 0.3854], ["Ga", 0.8333, 0.1667, 0.3854], ["N", 0.1667, 0.6667, 0.3714], ["N", 0.3333, 1.0, 0.3714], ["N", 0.1667, 0.1667, 0.3714], ["N", 0.3333, 0.5, 0.3714], ["N", 0.5, 0.8333, 0.3714], ["N", 0.5, 0.3333, 0.3714], ["N", 0.6667, 0.6667, 0.3714], ["N", 0.8333, 1.0, 0.3714], ["N", 0.6667, 0.1667, 0.3714], ["N", 0.8333, 0.5, 0.3714], ["N", 0.0, 0.8333, 0.3714], ["N", 1.0, 0.3333, 0.3714], ["H", 0.3333, 1.0, 0.3492], ["H", 0.1667, 0.1667, 0.3492], ["H", 0.3333, 0.5, 0.3492], ["H", 0.5, 0.8333, 0.3492], ["H", 0.6667, 0.6667, 0.3492], ["H", 0.6667, 0.1667, 0.3492], ["H", 0.8333, 0.5, 0.3492], ["H", 0.0, 0.8333, 0.3492], ["H", 1.0, 0.3333, 0.3492], ["Ga", 0.0055, 0.4932, 0.9994], ["Ga", 0.1685, 0.8287, 0.9986], ["Ga", 0.0095, 0.0023, 0.0031], ["Ga", 0.1726, 0.3314, 0.9984], ["Ga", 0.3351, 0.6653, 0.0005], ["Ga", 0.339, 0.1659, 0.0002], ["Ga", 0.5033, 0.4958, 0.001], ["Ga", 0.675, 0.8327, 0.0004], ["Ga", 0.504, 0.9992, 0.0017], ["Ga", 0.6725, 0.3322, 0.0016], ["Ga", 0.8326, 0.6619, 0.9987], ["Ga", 0.8389, 0.1637, 0.0003], ["N", 0.1671, 0.6633, 0.0139], ["N", 0.3342, 0.9959, 0.0143], ["N", 0.176, 0.1699, 0.015], ["N", 0.3372, 0.5, 0.0136], ["N", 0.5058, 0.8317, 0.0132], ["N", 0.5048, 0.3304, 0.0151], ["N", 0.6687, 0.664, 0.0141], ["N", 0.8387, 0.9984, 0.0151], ["N", 0.6736, 0.1653, 0.0145], ["N", 0.8405, 0.4994, 0.0131], ["N", 0.0005, 0.8279, 0.0132], ["N", 0.0054, 0.3282, 0.0142], ["Ga", 0.1664, 0.6663, 0.0564], ["Ga", 0.3327, 0.9993, 0.0565], ["Ga", 0.1684, 0.1683, 0.057], ["Ga", 0.3336, 0.4997, 0.0563], ["Ga", 0.501, 0.833, 0.0564], ["Ga", 0.5001, 0.3324, 0.057], ["Ga", 0.6671, 0.6663, 0.0565], ["Ga", 0.8338, 0.0001, 0.0571], ["Ga", 0.6681, 0.1668, 0.0569], ["Ga", 0.835, 0.5005, 0.0562], ["Ga", 0.0, 0.8318, 0.0562], ["Ga", 0.001, 0.3326, 0.0564], ["N", 0.0, 0.5, 0.0706], ["N", 0.1667, 0.8333, 0.0706], ["N", 0.0, 0.0, 0.0706], ["N", 0.1667, 0.3333, 0.0706], ["N", 0.3333, 0.6667, 0.0706], ["N", 0.3333, 0.1667, 0.0706], ["N", 0.5, 0.5, 0.0706], ["N", 0.6667, 0.8333, 0.0706], ["N", 0.5, 0.0, 0.0706], ["N", 0.6667, 0.3333, 0.0706], ["N", 0.8333, 0.6667, 0.0706], ["N", 0.8333, 0.1667, 0.0706], ["Ga", 0.0, 0.5, 0.1133], ["Ga", 0.1667, 0.8333, 0.1133], ["Ga", 0.0, 0.0, 0.1133], ["Ga", 0.1667, 0.3333, 0.1133], ["Ga", 0.3333, 0.6667, 0.1133], ["Ga", 0.3333, 0.1667, 0.1133], ["Ga", 0.5, 0.5, 0.1133], ["Ga", 0.6667, 0.8333, 0.1133], ["Ga", 0.5, 0.0, 0.1133], ["Ga", 0.6667, 0.3333, 0.1133], ["Ga", 0.8333, 0.6667, 0.1133], ["Ga", 0.8333, 0.1667, 0.1133], ["N", 0.1667, 0.6667, 0.1273], ["N", 0.3333, 1.0, 0.1273], ["N", 0.1667, 0.1667, 0.1273], ["N", 0.3333, 0.5, 0.1273], ["N", 0.5, 0.8333, 0.1273], ["N", 0.5, 0.3333, 0.1273], ["N", 0.6667, 0.6667, 0.1273], ["N", 0.8333, 1.0, 0.1273], ["N", 0.6667, 0.1667, 0.1273], ["N", 0.8333, 0.5, 0.1273], ["N", 0.0, 0.8333, 0.1273], ["N", 1.0, 0.3333, 0.1273], ["Ga", 0.1667, 0.6667, 0.1699], ["Ga", 0.3333, 1.0, 0.1699], ["Ga", 0.1667, 0.1667, 0.1699], ["Ga", 0.3333, 0.5, 0.1699], ["Ga", 0.5, 0.8333, 0.1699], ["Ga", 0.5, 0.3333, 0.1699], ["Ga", 0.6667, 0.6667, 0.1699], ["Ga", 0.8333, 1.0, 0.1699], ["Ga", 0.6667, 0.1667, 0.1699], ["Ga", 0.8333, 0.5, 0.1699], ["Ga", 0.0, 0.8333, 0.1699], ["Ga", 1.0, 0.3333, 0.1699], ["N", 0.0, 0.5, 0.1839], ["N", 0.1667, 0.8333, 0.1839], ["N", 0.0, 0.0, 0.1839], ["N", 0.1667, 0.3333, 0.1839], ["N", 0.3333, 0.6667, 0.1839], ["N", 0.3333, 0.1667, 0.1839], ["N", 0.5, 0.5, 0.1839], ["N", 0.6667, 0.8333, 0.1839], ["N", 0.5, 0.0, 0.1839], ["N", 0.6667, 0.3333, 0.1839], ["N", 0.8333, 0.6667, 0.1839], ["N", 0.8333, 0.1667, 0.1839], ["Ga", 0.0, 0.5, 0.2266], ["Ga", 0.1667, 0.8333, 0.2266], ["Ga", 0.0, 0.0, 0.2266], ["Ga", 0.1667, 0.3333, 0.2266], ["Ga", 0.3333, 0.6667, 0.2266], ["Ga", 0.3333, 0.1667, 0.2266], ["Ga", 0.5, 0.5, 0.2266], ["Ga", 0.6667, 0.8333, 0.2266], ["Ga", 0.5, 0.0, 0.2266], ["Ga", 0.6667, 0.3333, 0.2266], ["Ga", 0.8333, 0.6667, 0.2266], ["Ga", 0.8333, 0.1667, 0.2266], ["N", 0.1667, 0.6667, 0.2406], ["N", 0.3333, 1.0, 0.2406], ["N", 0.1667, 0.1667, 0.2406], ["N", 0.3333, 0.5, 0.2406], ["N", 0.5, 0.8333, 0.2406], ["N", 0.5, 0.3333, 0.2406], ["N", 0.6667, 0.6667, 0.2406], ["N", 0.8333, 1.0, 0.2406], ["N", 0.6667, 0.1667, 0.2406], ["N", 0.8333, 0.5, 0.2406], ["N", 0.0, 0.8333, 0.2406], ["N", 1.0, 0.3333, 0.2406], ["H", 0.3333, 1.0, 0.2628], ["H", 0.1667, 0.1667, 0.2628], ["H", 0.3333, 0.5, 0.2628], ["H", 0.5, 0.8333, 0.2628], ["H", 0.6667, 0.6667, 0.2628], ["H", 0.6667, 0.1667, 0.2628], ["H", 0.8333, 0.5, 0.2628], ["H", 0.0, 0.8333, 0.2628], ["H", 1.0, 0.3333, 0.2628], ["O", 0.5358, 0.8049, 0.8025], ["Ti", 0.9324, 0.7834, 0.7443], ["Ti", 0.9056, 0.8412, 0.8855], ["O", 0.1067, 0.3077, 0.8474], ["Ti", 0.3318, 0.843, 0.6752], ["O", 0.0987, 0.8589, 0.8106], ["O", 0.4401, 0.3958, 0.8026], ["O", 0.2397, 0.1799, 0.9077], ["O", 0.9485, 0.1848, 0.7513], ["O", 0.1525, 0.1962, 0.7032], ["O", 0.9636, 0.9965, 0.6528], ["Ta", 0.023, 0.6808, 0.6789], ["O", 0.8548, 0.1416, 0.9599], ["O", 0.5031, 0.694, 0.8597], ["Ti", 0.3613, 0.5251, 0.7385], ["Ta", 0.1202, 0.199, 0.8789], ["Ta", 0.6109, 0.4582, 0.7737], ["N", 0.4405, 0.2745, 0.7024], ["O", 0.7357, 0.2278, 0.718], ["Ti", 0.111, 0.1668, 0.7547], ["O", 0.7865, 0.6145, 0.7646], ["O", 0.7262, 0.854, 0.9608], ["O", 0.3692, 0.5117, 0.6991], ["O", 0.5149, 0.5298, 0.7531], ["N", 0.9879, 0.1833, 0.9095], ["Ta", 0.3246, 0.323, 0.6763], ["N", 0.6672, 0.7339, 0.7024], ["O", 0.6231, 0.135, 0.9061], ["O", 0.5029, 0.4689, 0.9614], ["O", 0.8649, 0.7005, 0.653], ["N", 0.1988, 0.3466, 0.957], ["O", 0.3979, 0.0222, 0.7007], ["O", 0.6478, 0.3809, 0.8111], ["Ta", 0.7513, 0.2916, 0.832], ["O", 0.4113, 0.9848, 0.7565], ["N", 0.5641, 0.2136, 0.8534], ["O", 0.6616, 0.3169, 0.9613], ["O", 0.2178, 0.7021, 0.8495], ["O", 0.4703, 0.4996, 0.6527], ["O", 0.0099, 0.0166, 0.8643], ["Ta", 0.8721, 0.0009, 0.9402], ["O", 0.1306, 0.5939, 0.9113], ["Ti", 0.481, 0.1703, 0.6704], ["Ta", 0.3951, 0.7263, 0.8306], ["Ta", 0.1482, 0.8238, 0.8467], ["N", 0.1767, 0.8388, 0.9569], ["N", 0.3409, 0.991, 0.9127], ["O", 0.2993, 0.541, 0.8162], ["Ti", 0.5075, 0.6739, 0.6743], ["O", 0.0988, 0.7987, 0.755], ["N", 0.9987, 0.7389, 0.8745], ["O", 0.5112, 0.0284, 0.9622], ["Ti", 0.2764, 0.7619, 0.9327], ["O", 0.0369, 0.0267, 0.9631], ["O", 0.9668, 0.9506, 0.7536], ["Ta", 0.6661, 0.5463, 0.9285], ["N", 0.1608, 0.3011, 0.6519], ["N", 0.3506, 0.1983, 0.6501], ["O", 0.3646, 0.7005, 0.6528], ["O", 0.7945, 0.5042, 0.9073], ["Ta", 0.7767, 0.168, 0.7537], ["O", 0.3555, 0.103, 0.8036], ["Ta", 0.1962, 0.9993, 0.9365], ["Ti", 0.7998, 0.1444, 0.8936], ["N", 0.6681, 0.3027, 0.6574], ["N", 0.7473, 0.9509, 0.9026], ["O", 0.2236, 0.3622, 0.7502], ["O", 0.4644, 0.0011, 0.6505], ["O", 0.8356, 0.0013, 0.6963], ["N", 0.8913, 0.4535, 0.849], ["O", 0.9795, 0.5088, 0.6537], ["Ti", 0.8261, 0.8267, 0.6749], ["O", 0.1398, 0.2046, 0.7937], ["O", 0.4883, 0.5683, 0.9175], ["O", 0.6675, 0.7929, 0.6496], ["N", 0.1724, 0.8128, 0.6524], ["O", 0.5201, 0.3447, 0.9168], ["O", 0.4811, 0.9113, 0.855], ["Ta", 0.0069, 0.1816, 0.6767], ["O", 0.8819, 0.5124, 0.7016], ["O", 0.2482, 0.0914, 0.752], ["O", 0.1823, 0.7208, 0.701], ["O", 0.8567, 0.2002, 0.6525], ["Ta", 0.5209, 0.1732, 0.9397], ["N", 0.7315, 0.703, 0.8999], ["Ti", 0.2382, 0.3504, 0.819], ["O", 0.3097, 0.2719, 0.8493], ["Ta", 0.949, 0.5341, 0.8868], ["O", 0.7839, 0.1617, 0.855], ["O", 0.3815, 0.696, 0.7496], ["O", 0.9532, 0.792, 0.703], ["Ta", 0.4649, 0.0391, 0.8771], ["O", 0.9976, 0.9198, 0.9183], ["Ta", 0.2433, 0.9335, 0.7785], ["Ti", 0.415, 0.1477, 0.7305], ["O", 0.321, 0.827, 0.7993], ["O", 0.2348, 0.405, 0.9025], ["Ta", 0.0802, 0.3903, 0.9294], ["O", 0.986, 0.3185, 0.6972], ["N", 0.3439, 0.1648, 0.958], ["O", 0.2886, 0.0021, 0.8574], ["O", 0.5681, 0.2969, 0.7544], ["Ta", 0.3471, 0.3622, 0.9313], ["Ti", 0.6666, 0.8939, 0.714], ["Ta", 0.4465, 0.253, 0.8272], ["O", 0.7745, 0.2387, 0.7921], ["Ta", 0.5728, 0.7509, 0.8977], ["O", 0.0158, 0.4514, 0.9606], ["Ta", 0.8352, 0.3457, 0.6817], ["Ti", 0.47, 0.8538, 0.7695], ["N", 0.6543, 0.9717, 0.7522], ["O", 0.7892, 0.6308, 0.9592], ["O", 0.445, 0.8034, 0.9121], ["O", 0.9126, 0.3515, 0.9039], ["O", 0.5045, 0.8346, 0.6943], ["O", 0.3162, 0.6819, 0.9607]]}, "structure_after_r2scan": {"lattice_angstrom": [[9.567, 5.524, 0.0], [-9.567, 5.524, 0.0], [0.0, 0.0, 45.846]], "sites_fractional": [["Ga", 0.9998, 0.5022, 0.6127], ["Ga", 0.1681, 0.8363, 0.6119], ["Ga", 0.9986, 0.001, 0.6123], ["Ga", 0.1653, 0.3325, 0.6117], ["Ga", 0.3334, 0.669, 0.6125], ["Ga", 0.3319, 0.1683, 0.61], ["Ga", 0.4981, 0.4989, 0.6119], ["Ga", 0.6665, 0.8322, 0.6099], ["Ga", 0.4972, 0.0014, 0.6108], ["Ga", 0.6663, 0.3316, 0.6152], ["Ga", 0.8353, 0.6691, 0.6122], ["Ga", 0.8327, 0.1702, 0.6125], ["N", 0.1666, 0.6664, 0.5982], ["N", 0.3315, 0.0014, 0.5967], ["N", 0.1632, 0.1651, 0.5971], ["N", 0.3324, 0.5018, 0.5983], ["N", 0.5005, 0.835, 0.5979], ["N", 0.5043, 0.3367, 0.598], ["N", 0.6666, 0.664, 0.5978], ["N", 0.832, 0.0023, 0.5983], ["N", 0.6661, 0.1673, 0.5983], ["N", 0.8314, 0.4998, 0.5993], ["N", 0.0003, 0.8359, 0.598], ["N", 0.0001, 0.3367, 0.5982], ["Ga", 0.1665, 0.6662, 0.5557], ["Ga", 0.3328, 1.0, 0.5548], ["Ga", 0.166, 0.1662, 0.5551], ["Ga", 0.3331, 0.5003, 0.5556], ["Ga", 0.4998, 0.8336, 0.5553], ["Ga", 0.5018, 0.3344, 0.5556], ["Ga", 0.6668, 0.6655, 0.5553], ["Ga", 0.8336, 0.001, 0.5555], ["Ga", 0.6668, 0.1673, 0.5558], ["Ga", 0.8325, 0.4994, 0.5562], ["Ga", 0.0003, 0.834, 0.5555], ["Ga", 0.0002, 0.3342, 0.5557], ["N", 0.0, 0.5, 0.5414], ["N", 0.1667, 0.8333, 0.5414], ["N", 0.0, 0.0, 0.5414], ["N", 0.1667, 0.3333, 0.5414], ["N", 0.3333, 0.6667, 0.5414], ["N", 0.3333, 0.1667, 0.5414], ["N", 0.5, 0.5, 0.5414], ["N", 0.6667, 0.8333, 0.5414], ["N", 0.5, 0.0, 0.5414], ["N", 0.6667, 0.3333, 0.5414], ["N", 0.8333, 0.6667, 0.5414], ["N", 0.8333, 0.1667, 0.5414], ["Ga", 0.0, 0.5, 0.4987], ["Ga", 0.1667, 0.8333, 0.4987], ["Ga", 0.0, 0.0, 0.4987], ["Ga", 0.1667, 0.3333, 0.4987], ["Ga", 0.3333, 0.6667, 0.4987], ["Ga", 0.3333, 0.1667, 0.4987], ["Ga", 0.5, 0.5, 0.4987], ["Ga", 0.6667, 0.8333, 0.4987], ["Ga", 0.5, 0.0, 0.4987], ["Ga", 0.6667, 0.3333, 0.4987], ["Ga", 0.8333, 0.6667, 0.4987], ["Ga", 0.8333, 0.1667, 0.4987], ["N", 0.1667, 0.6667, 0.4847], ["N", 0.3333, 1.0, 0.4847], ["N", 0.1667, 0.1667, 0.4847], ["N", 0.3333, 0.5, 0.4847], ["N", 0.5, 0.8333, 0.4847], ["N", 0.5, 0.3333, 0.4847], ["N", 0.6667, 0.6667, 0.4847], ["N", 0.8333, 1.0, 0.4847], ["N", 0.6667, 0.1667, 0.4847], ["N", 0.8333, 0.5, 0.4847], ["N", 0.0, 0.8333, 0.4847], ["N", 1.0, 0.3333, 0.4847], ["Ga", 0.1667, 0.6667, 0.442], ["Ga", 0.3333, 1.0, 0.442], ["Ga", 0.1667, 0.1667, 0.442], ["Ga", 0.3333, 0.5, 0.442], ["Ga", 0.5, 0.8333, 0.442], ["Ga", 0.5, 0.3333, 0.442], ["Ga", 0.6667, 0.6667, 0.442], ["Ga", 0.8333, 1.0, 0.442], ["Ga", 0.6667, 0.1667, 0.442], ["Ga", 0.8333, 0.5, 0.442], ["Ga", 0.0, 0.8333, 0.442], ["Ga", 1.0, 0.3333, 0.442], ["N", 0.0, 0.5, 0.4281], ["N", 0.1667, 0.8333, 0.4281], ["N", 0.0, 0.0, 0.4281], ["N", 0.1667, 0.3333, 0.4281], ["N", 0.3333, 0.6667, 0.4281], ["N", 0.3333, 0.1667, 0.4281], ["N", 0.5, 0.5, 0.4281], ["N", 0.6667, 0.8333, 0.4281], ["N", 0.5, 0.0, 0.4281], ["N", 0.6667, 0.3333, 0.4281], ["N", 0.8333, 0.6667, 0.4281], ["N", 0.8333, 0.1667, 0.4281], ["Ga", 0.0, 0.5, 0.3854], ["Ga", 0.1667, 0.8333, 0.3854], ["Ga", 0.0, 0.0, 0.3854], ["Ga", 0.1667, 0.3333, 0.3854], ["Ga", 0.3333, 0.6667, 0.3854], ["Ga", 0.3333, 0.1667, 0.3854], ["Ga", 0.5, 0.5, 0.3854], ["Ga", 0.6667, 0.8333, 0.3854], ["Ga", 0.5, 0.0, 0.3854], ["Ga", 0.6667, 0.3333, 0.3854], ["Ga", 0.8333, 0.6667, 0.3854], ["Ga", 0.8333, 0.1667, 0.3854], ["N", 0.1667, 0.6667, 0.3714], ["N", 0.3333, 1.0, 0.3714], ["N", 0.1667, 0.1667, 0.3714], ["N", 0.3333, 0.5, 0.3714], ["N", 0.5, 0.8333, 0.3714], ["N", 0.5, 0.3333, 0.3714], ["N", 0.6667, 0.6667, 0.3714], ["N", 0.8333, 1.0, 0.3714], ["N", 0.6667, 0.1667, 0.3714], ["N", 0.8333, 0.5, 0.3714], ["N", 0.0, 0.8333, 0.3714], ["N", 1.0, 0.3333, 0.3714], ["H", 0.3333, 1.0, 0.3492], ["H", 0.1667, 0.1667, 0.3492], ["H", 0.3333, 0.5, 0.3492], ["H", 0.5, 0.8333, 0.3492], ["H", 0.6667, 0.6667, 0.3492], ["H", 0.6667, 0.1667, 0.3492], ["H", 0.8333, 0.5, 0.3492], ["H", 0.0, 0.8333, 0.3492], ["H", 1.0, 0.3333, 0.3492], ["Ga", 0.0016, 0.4944, 0.9993], ["Ga", 0.1649, 0.8304, 0.9985], ["Ga", 0.005, 0.0033, 0.0029], ["Ga", 0.1688, 0.3329, 0.9982], ["Ga", 0.3315, 0.6669, 0.0], ["Ga", 0.3346, 0.1668, 0.0], ["Ga", 0.4995, 0.497, 0.0009], ["Ga", 0.6708, 0.8333, 0.0003], ["Ga", 0.5004, 0.0013, 0.0014], ["Ga", 0.6688, 0.3332, 0.0013], ["Ga", 0.829, 0.6628, 0.9986], ["Ga", 0.8353, 0.1649, 0.0005], ["N", 0.1641, 0.6647, 0.0137], ["N", 0.3309, 0.9974, 0.0143], ["N", 0.172, 0.1709, 0.0148], ["N", 0.3339, 0.5016, 0.0135], ["N", 0.5022, 0.8333, 0.0129], ["N", 0.5014, 0.3316, 0.0149], ["N", 0.6654, 0.665, 0.0141], ["N", 0.835, 0.9992, 0.0151], ["N", 0.6703, 0.1667, 0.0144], ["N", 0.837, 0.5004, 0.0131], ["N", 0.9971, 0.8293, 0.0131], ["N", 0.0023, 0.3295, 0.0141], ["Ga", 0.1659, 0.6666, 0.0563], ["Ga", 0.3323, 0.9997, 0.0565], ["Ga", 0.1682, 0.1684, 0.0569], ["Ga", 0.3329, 0.4999, 0.0562], ["Ga", 0.5003, 0.8331, 0.0563], ["Ga", 0.4997, 0.3327, 0.0569], ["Ga", 0.6667, 0.6665, 0.0565], ["Ga", 0.8334, 0.0002, 0.0571], ["Ga", 0.6676, 0.1669, 0.0569], ["Ga", 0.8344, 0.5006, 0.0561], ["Ga", 0.9996, 0.832, 0.0561], ["Ga", 0.0008, 0.3328, 0.0564], ["N", 0.0, 0.5, 0.0706], ["N", 0.1667, 0.8333, 0.0706], ["N", 0.0, 0.0, 0.0706], ["N", 0.1667, 0.3333, 0.0706], ["N", 0.3333, 0.6667, 0.0706], ["N", 0.3333, 0.1667, 0.0706], ["N", 0.5, 0.5, 0.0706], ["N", 0.6667, 0.8333, 0.0706], ["N", 0.5, 0.0, 0.0706], ["N", 0.6667, 0.3333, 0.0706], ["N", 0.8333, 0.6667, 0.0706], ["N", 0.8333, 0.1667, 0.0706], ["Ga", 0.0, 0.5, 0.1133], ["Ga", 0.1667, 0.8333, 0.1133], ["Ga", 0.0, 0.0, 0.1133], ["Ga", 0.1667, 0.3333, 0.1133], ["Ga", 0.3333, 0.6667, 0.1133], ["Ga", 0.3333, 0.1667, 0.1133], ["Ga", 0.5, 0.5, 0.1133], ["Ga", 0.6667, 0.8333, 0.1133], ["Ga", 0.5, 0.0, 0.1133], ["Ga", 0.6667, 0.3333, 0.1133], ["Ga", 0.8333, 0.6667, 0.1133], ["Ga", 0.8333, 0.1667, 0.1133], ["N", 0.1667, 0.6667, 0.1273], ["N", 0.3333, 1.0, 0.1273], ["N", 0.1667, 0.1667, 0.1273], ["N", 0.3333, 0.5, 0.1273], ["N", 0.5, 0.8333, 0.1273], ["N", 0.5, 0.3333, 0.1273], ["N", 0.6667, 0.6667, 0.1273], ["N", 0.8333, 1.0, 0.1273], ["N", 0.6667, 0.1667, 0.1273], ["N", 0.8333, 0.5, 0.1273], ["N", 0.0, 0.8333, 0.1273], ["N", 1.0, 0.3333, 0.1273], ["Ga", 0.1667, 0.6667, 0.1699], ["Ga", 0.3333, 1.0, 0.1699], ["Ga", 0.1667, 0.1667, 0.1699], ["Ga", 0.3333, 0.5, 0.1699], ["Ga", 0.5, 0.8333, 0.1699], ["Ga", 0.5, 0.3333, 0.1699], ["Ga", 0.6667, 0.6667, 0.1699], ["Ga", 0.8333, 1.0, 0.1699], ["Ga", 0.6667, 0.1667, 0.1699], ["Ga", 0.8333, 0.5, 0.1699], ["Ga", 0.0, 0.8333, 0.1699], ["Ga", 1.0, 0.3333, 0.1699], ["N", 0.0, 0.5, 0.1839], ["N", 0.1667, 0.8333, 0.1839], ["N", 0.0, 0.0, 0.1839], ["N", 0.1667, 0.3333, 0.1839], ["N", 0.3333, 0.6667, 0.1839], ["N", 0.3333, 0.1667, 0.1839], ["N", 0.5, 0.5, 0.1839], ["N", 0.6667, 0.8333, 0.1839], ["N", 0.5, 0.0, 0.1839], ["N", 0.6667, 0.3333, 0.1839], ["N", 0.8333, 0.6667, 0.1839], ["N", 0.8333, 0.1667, 0.1839], ["Ga", 0.0, 0.5, 0.2266], ["Ga", 0.1667, 0.8333, 0.2266], ["Ga", 0.0, 0.0, 0.2266], ["Ga", 0.1667, 0.3333, 0.2266], ["Ga", 0.3333, 0.6667, 0.2266], ["Ga", 0.3333, 0.1667, 0.2266], ["Ga", 0.5, 0.5, 0.2266], ["Ga", 0.6667, 0.8333, 0.2266], ["Ga", 0.5, 0.0, 0.2266], ["Ga", 0.6667, 0.3333, 0.2266], ["Ga", 0.8333, 0.6667, 0.2266], ["Ga", 0.8333, 0.1667, 0.2266], ["N", 0.1667, 0.6667, 0.2406], ["N", 0.3333, 1.0, 0.2406], ["N", 0.1667, 0.1667, 0.2406], ["N", 0.3333, 0.5, 0.2406], ["N", 0.5, 0.8333, 0.2406], ["N", 0.5, 0.3333, 0.2406], ["N", 0.6667, 0.6667, 0.2406], ["N", 0.8333, 1.0, 0.2406], ["N", 0.6667, 0.1667, 0.2406], ["N", 0.8333, 0.5, 0.2406], ["N", 0.0, 0.8333, 0.2406], ["N", 1.0, 0.3333, 0.2406], ["H", 0.3333, 1.0, 0.2628], ["H", 0.1667, 0.1667, 0.2628], ["H", 0.3333, 0.5, 0.2628], ["H", 0.5, 0.8333, 0.2628], ["H", 0.6667, 0.6667, 0.2628], ["H", 0.6667, 0.1667, 0.2628], ["H", 0.8333, 0.5, 0.2628], ["H", 0.0, 0.8333, 0.2628], ["H", 1.0, 0.3333, 0.2628], ["O", 0.5249, 0.8021, 0.8021], ["Ti", 0.9246, 0.7829, 0.7438], ["Ti", 0.895, 0.8437, 0.8852], ["O", 0.092, 0.3072, 0.8466], ["Ti", 0.3314, 0.8444, 0.6749], ["O", 0.0896, 0.8609, 0.8095], ["O", 0.4284, 0.3945, 0.8027], ["O", 0.2274, 0.1845, 0.9078], ["O", 0.9395, 0.1844, 0.7511], ["O", 0.1489, 0.197, 0.7037], ["O", 0.964, 0.9973, 0.6527], ["Ta", 0.0226, 0.6827, 0.6791], ["O", 0.8425, 0.1413, 0.96], ["O", 0.4911, 0.6957, 0.8598], ["Ti", 0.3551, 0.5267, 0.7385], ["Ta", 0.1069, 0.2013, 0.8784], ["Ta", 0.6045, 0.4595, 0.7742], ["N", 0.4397, 0.2771, 0.7023], ["O", 0.7327, 0.2308, 0.7177], ["Ti", 0.1041, 0.1688, 0.7538], ["O", 0.7794, 0.6158, 0.7647], ["O", 0.7146, 0.8536, 0.9604], ["O", 0.3679, 0.515, 0.6991], ["O", 0.5066, 0.5284, 0.7532], ["N", 0.9763, 0.1862, 0.9097], ["Ta", 0.3249, 0.3263, 0.6759], ["N", 0.6662, 0.7329, 0.7029], ["O", 0.6104, 0.138, 0.9058], ["O", 0.4945, 0.4748, 0.9611], ["O", 0.8636, 0.7016, 0.6528], ["N", 0.1903, 0.3498, 0.9567], ["O", 0.3976, 0.024, 0.7009], ["O", 0.6358, 0.3822, 0.8121], ["Ta", 0.7406, 0.2938, 0.832], ["O", 0.4057, 0.9877, 0.757], ["N", 0.5516, 0.2123, 0.8533], ["O", 0.6523, 0.3197, 0.9611], ["O", 0.2033, 0.7007, 0.8485], ["O", 0.4692, 0.5004, 0.6528], ["O", 0.9962, 0.0195, 0.8641], ["Ta", 0.8611, 0.0024, 0.9403], ["O", 0.1199, 0.599, 0.9112], ["Ti", 0.4813, 0.1715, 0.6705], ["Ta", 0.3831, 0.7266, 0.8299], ["Ta", 0.1366, 0.8243, 0.8458], ["N", 0.1691, 0.8424, 0.9568], ["N", 0.33, 0.9975, 0.9122], ["O", 0.2874, 0.5401, 0.8158], ["Ti", 0.5077, 0.6768, 0.6748], ["O", 0.0912, 0.7986, 0.754], ["N", 0.9869, 0.7421, 0.8738], ["O", 0.5003, 0.0315, 0.9619], ["Ti", 0.2667, 0.7661, 0.9328], ["O", 0.0263, 0.0282, 0.9629], ["O", 0.9596, 0.951, 0.7523], ["Ta", 0.6562, 0.55, 0.9289], ["N", 0.1595, 0.3015, 0.6521], ["N", 0.3512, 0.2001, 0.6502], ["O", 0.3637, 0.7032, 0.6528], ["O", 0.7821, 0.5077, 0.9068], ["Ta", 0.7694, 0.1715, 0.754], ["O", 0.3435, 0.1024, 0.8035], ["Ta", 0.1869, 0.0027, 0.9359], ["Ti", 0.7882, 0.1486, 0.894], ["N", 0.6675, 0.3024, 0.657], ["N", 0.7364, 0.9546, 0.9027], ["O", 0.2147, 0.3647, 0.7499], ["O", 0.4636, 0.0028, 0.6504], ["O", 0.8321, 0.0019, 0.6957], ["N", 0.8805, 0.4571, 0.8491], ["O", 0.9795, 0.5105, 0.6537], ["Ti", 0.8264, 0.8281, 0.6745], ["O", 0.1309, 0.203, 0.793], ["O", 0.4771, 0.5711, 0.9168], ["O", 0.667, 0.793, 0.6497], ["N", 0.1715, 0.8152, 0.6523], ["O", 0.5102, 0.3484, 0.9169], ["O", 0.4692, 0.9125, 0.8532], ["Ta", 0.0045, 0.1815, 0.677], ["O", 0.8777, 0.5145, 0.7012], ["O", 0.2419, 0.0925, 0.7512], ["O", 0.1817, 0.7215, 0.7007], ["O", 0.8569, 0.2012, 0.6524], ["Ta", 0.5117, 0.1765, 0.9394], ["N", 0.7204, 0.7085, 0.9005], ["Ti", 0.225, 0.3497, 0.8185], ["O", 0.2937, 0.2708, 0.8493], ["Ta", 0.9376, 0.5381, 0.8867], ["O", 0.7721, 0.164, 0.8555], ["O", 0.3775, 0.6989, 0.7486], ["O", 0.9515, 0.7934, 0.7026], ["Ta", 0.4544, 0.0377, 0.8765], ["O", 0.9887, 0.9219, 0.9179], ["Ta", 0.2343, 0.9348, 0.7778], ["Ti", 0.4114, 0.1496, 0.7303], ["O", 0.311, 0.8252, 0.7985], ["O", 0.2226, 0.4086, 0.9021], ["Ta", 0.0702, 0.3945, 0.9288], ["O", 0.9841, 0.3198, 0.6972], ["N", 0.3343, 0.168, 0.9577], ["O", 0.2778, 0.0011, 0.8573], ["O", 0.5646, 0.2994, 0.7547], ["Ta", 0.3371, 0.3661, 0.9307], ["Ti", 0.6665, 0.8938, 0.7145], ["Ta", 0.4319, 0.2519, 0.8275], ["O", 0.7662, 0.242, 0.7925], ["Ta", 0.5609, 0.7547, 0.8976], ["O", 0.005, 0.4519, 0.9605], ["Ta", 0.8349, 0.3484, 0.6817], ["Ti", 0.4641, 0.8559, 0.7691], ["N", 0.6495, 0.9746, 0.7524], ["O", 0.7824, 0.6332, 0.9592], ["O", 0.434, 0.812, 0.9107], ["O", 0.9034, 0.3566, 0.9035], ["O", 0.5075, 0.8389, 0.6938], ["O", 0.3088, 0.6844, 0.9602]]}, "definitions": "The barrier for holes is the channel's valence edge less the insulator's, and that for electrons is the insulator's conduction edge less the channel's. By our own rule, the glass's valence edge passes over one filled level for every 20 anions, which in oxides usually puts it 0.2 to 0.7 eV under the highest, and with nitrogen can put it further. Its conduction edge passes over up to as many empty levels that are spread over fewer than ten atoms.", "run_times": ["r²SCAN and HSE06 on the channel's crystal (4 atoms): 11 s on 16 vCPUs (Intel Xeon).", "melt, quench and vibrations of the glass with PET-MAD, 6 runs (102 atoms): 1,870 to 2,064 s each on 4 vCPUs (AMD EPYC).", "r²SCAN relaxation of the glass in the DFT code, 6 runs (102 atoms): 342 to 1,065 s each on 16 vCPUs (Intel Xeon).", "levels of the glass in the DFT code, once with HSE06 and twice with dielectric-dependent PBE0, 6 runs (102 atoms): 423 to 748 s each on 16 vCPUs (Intel Xeon).", "melt and quench of the insulator on the channel with PET-MAD, 10 runs (284 atoms): 1,243 to 2,596 s each on 16 vCPUs (AMD EPYC).", "r²SCAN relaxation of the stack in the DFT code, 10 runs (374 atoms): 586 to 868 s each on 16 vCPUs (Intel Xeon)."]}